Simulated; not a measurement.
{"formula": "Li2UPuBr8", "space_group": "P2/m", "property": "refractive index and optical absorption", "method": {"name": "r²SCAN+U by independent particles, moved to HSE06's gap, without excitons, local fields, phonons or spin–orbit coupling", "program": "dft", "known_error": "We have no test on magnets, and in our tests on 54 other crystals with direct gaps over 1.2 eV, it missed the refractive index measured below the gap by 3% on average."}, "notes": ["Spin–orbit coupling, which is left out, splits a partly filled f shell, and may change the gap and this spectrum markedly.", "The onsets share the error of HSE06's gap. We have no test on such magnets, and in our tests on four magnetic dioxides of actinides HSE06 missed the measured gap by 0.3 eV on average.", "Coordinates of k are in the reciprocal axes of the conventional cell.", "The remaining notes are on the crystal's structure and ground state.", "A partly filled 5f shell has several states in r²SCAN, and a calculation can end in one that is up to 0.1 eV per atom above the lowest, with another gap and another ranking of the magnetic orders.", "The ground state's moments on uranium and plutonium are the spins alone, without the orbital moments that spin–orbit coupling brings. The real moments on uranium and plutonium, and their order, may be quite different, or they may vanish.", "r²SCAN puts the filled 5f levels of plutonium too high and the empty ones too low, so the real gap may be much wider than r²SCAN's, as it was by 1.5 to 2 eV in our tests of three dioxides.", "r²SCAN+U can choose the wrong magnetic order, or give one to a crystal that really has none."], "caution": "Some of these results are doubtful; see the notes after them.", "values": {"refractive_index_at_long_wavelengths": 1.87, "electronic_permittivity": 3.48, "refractive_index_at_589_nm": 1.84, "refractive_index_at_589_nm_by_polarisation": {"along b": 1.8, "at 41° from a": 1.82, "at 44° from c": 1.9}, "birefringence_at_long_wavelengths": 0.118, "birefringence_at_589_nm": 0.095, "abbe_number": null, "onset_of_direct_absorption_at_1_per_μm_eV": 1.68, "onset_above_band_gap_eV": 0.04, "onset_of_direct_absorption_at_10_per_μm_eV": 1.69, "direct_absorption_at_589_nm_per_μm": 0.0088, "efficiency_of_an_ideal_solar_cell_0.5_μm_thick_by_direct_absorption_percent": 6.2}, "structure": {"cell": {"a": 6.539, "b": 8.637, "c": 6.803, "beta": 92.83}, "sites": [["Li", "2i", 0, 0.2507, 0], ["U", "1g", 0.5, 0, 0.5], ["Pu", "1h", 0.5, 0.5, 0.5], ["Br", "2m", 0.2176, 0, 0.162], ["Br", "2n", 0.2192, 0.5, 0.1675], ["Br", "4o", 0.2659, 0.2519, 0.6721]], "relaxed_in": "r²SCAN+U (U = 1 eV on uranium)", "starting_structure": "a calculated one from the Alexandria database"}, "ground_state": {"method": "r²SCAN+U", "program": "dft", "energy_above_hull_meV_per_atom": 52, "magnetic_order": "ferromagnetic"}, "notes_on_the_results": {"notes": ["Every transition is moved up by 1.28 eV, which makes the least direct gap 1.68 eV, as in HSE06. The band gap in HSE06 is 1.64 eV, and without phonons nothing is absorbed between the two.", "The transition across r²SCAN+U's least direct gap, at the zone-boundary point k = (0.5, 0.5, 0), is weak: its Kane energy 2|p|²/m is 0.02 eV, as a mean over polarisations. No transition at that point up to 3.0 eV higher has a mean Kane energy of 1 eV. But absorption is strong just above that gap, so the transition across the least direct gap doesn't describe the edge.", "Up to 9 eV, the mean ε₂, smoothed by 0.1 eV, has peaks of 0.44 at 3.2 eV, 0.78 at 4.2 eV, 1.1 at 4.8 eV and 3.7 at 7.1 eV.", "Light of 589 nm lies above the direct gap, so the index there is the real part of a complex one, which we haven't tested and which can change fast with the wavelength. The mean index rises by 0.1232 from 656 to 486 nm, for an Abbe number of 6.8, which doesn't count, since the crystal absorbs at or near those wavelengths.", "Sunlight (AM1.5G) offers 24.3 mA/cm² above the band gap of 1.64 eV, of which a film 500 nm thick on a mirror, with no reflection at its front, absorbs 5.2. With only the radiative loss of a perfect absorber with that gap, a film's efficiency would be 6.2%. That is as uncertain as the absorption near the edge.", "The shift exceeds the gap that it corrects, so the strength of the absorption near the edge is uncertain. Where that absorption is strong, the index is uncertain too, even at long wavelengths. In a magnet one shift for all transitions is crude, and those within an ion's own shell, which colour many such crystals, are missing. With uranium and Pu, spin–orbit coupling could lower the edge by anything from almost nothing to about 1.2 eV, and no value from this spectrum is corrected for that. If p, d or f levels of uranium and Pu form a band edge, spin–orbit coupling mixes them, which can brighten a weak or forbidden transition, though not one that parity forbids. r²SCAN+U misplaces the f levels of uranium and Pu, so the transitions from or to them are unreliable."]}, "run_times": {"this_property": ["HSE06 single point with band energies, 2 runs (12 atoms, 24 k-points, bands at 4 k-points, spin-polarised): 3.8 to 12 min each on 16 vCPUs.", "PBEsol+U single point, with its SCF unconverged (12 atoms, 8 k-points, spin-polarised): 69 s on 4 vCPUs (Intel Xeon).", "PBEsol+U single point, 2 runs (12 atoms, 8 k-points, spin-polarised): 17 s to 2.2 min each on 4 vCPUs (Intel Xeon).", "PBEsol+U search for the lowest filling of the orbitals (12 atoms, 8 k-points, spin-polarised, light settings): 4.1 min on 4 vCPUs (Intel Xeon).", "r²SCAN+U single point with independent-particle optics, 2 runs (12 atoms, 120 k-points, spin-polarised): 67 s (1 k-point for the optics, 41 empty bands) and 6.4 min (91 empty bands, k·p interpolation between the k-points) on 16 vCPUs (Intel Xeon).", "Together these used 6.7 vCPU-hours."]}}